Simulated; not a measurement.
{"formula": "Ca2Ag6In", "space_group": "P-3m1", "property": "plasma frequency and Fermi velocity", "method": {"name": "r²SCAN", "program": "The DFT code and BoltzTraP2 26.3.1", "known_error": "In our tests on 28 metals, its plasma frequencies missed the measured ones by 13% in the median and were mostly too high, most of all in the magnets Fe and FeSn, at 1.7 and 2.6 times the measured."}, "notes": ["BoltzTraP2 interpolated the bands from 885 irreducible k-points. The sums over the Fermi surface are at 300 K, without spin–orbit coupling. The plasma frequency is Drude's, unscreened. All electrons are taken to have one mean free path λ, which isn't calculated. Correlations that make electrons heavier are left out."], "values": {"plasma_frequency_eV": 4.74, "rms_fermi_velocity_1e5_m_per_s": 6.87, "resistivity_times_mean_free_path_1e-16_ohm_m2": 16.6, "lowest_plasma_frequency_eV": 4.41, "highest_plasma_frequency_eV": 5.35, "resistivity_times_mean_free_path_along_best_axis_1e-16_ohm_m2": 13.7, "resistivity_times_mean_free_path_along_worst_axis_1e-16_ohm_m2": 18.5}, "structure": {"cell": {"a": 5.939, "c": 6.388}, "sites": [["Ca", "2d", "1/3", "2/3", 0.1453], ["Ag", "6i", 0.1769, 0.8231, 0.6668], ["In", "1a", 0, 0, 0]], "relaxed_in": "r²SCAN", "starting_structure": "a calculated one from the Alexandria database"}, "ground_state": {"method": "r²SCAN", "program": "dft", "energy_above_hull_meV_per_atom": 30, "magnetic_order": "none"}, "notes_on_the_results": {"notes": ["The plasma frequency is 4.41 eV in the ab plane and 5.35 along c, with a root mean square of 4.74. On their own k-mesh, these sums have 0.40 states per eV and atom at the Fermi level.", "The resistivity times λ is 18.5 × 10⁻¹⁶ Ω m² in the ab plane and 13.7 along c, with a harmonic mean of 16.6."]}, "run_times": {"this_property": ["r²SCAN single point with band energies (9 atoms, 288 k-points, bands at 62 k-points): 24 s on 4 vCPUs (Intel Xeon).", "r²SCAN single point with band energies, 6 runs (9 atoms, 288 k-points): from 12 s (bands at 352 k-points) to 24 s (bands at 320 k-points) on 16 vCPUs (AMD EPYC), summing to 1.8 min.", "BoltzTraP2, band interpolation and Boltzmann transport, 4 runs (9 atoms): from 7 s (5 bands, 131 irreducible k-points) to 11 s (5 bands, 885 irreducible k-points) on 4 vCPUs (AMD EPYC), summing to 33 s.", "Together these used 32 vCPU-minutes."]}}